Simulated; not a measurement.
{"material": "SrAuCd", "space_group": "Pnma (62)", "method": "Plane-wave PAW DFT in our DFT code, on a perfect, fully ordered crystal, which may really be disordered, or stable only at another pressure or temperature. The main method, r²SCAN, relaxed it at 0 K within its space group, and searched its primitive cell for a lower electronic or magnetic state. Its Fermi surface is in r²SCAN, PBEsol, LAK (the meta-GGA of Lebeda, Aschebrock and Kümmel), HSE06 and r²SCAN with spin–orbit coupling, all from that structure and any moments, with no further search. Spin–orbit coupling is left out unless it's named. The interpolated bands were cut into sheets at a row of energies, for a thermal mean at 295 K, and Chambers's formula was summed over the electrons' semiclassical orbits on them, without magnetic breakdown. Except in any section on phonons, the scattering isn't calculated. Every state is assumed to have either the same mean free path λ or the same relaxation time, whose size then cancels from the weak-field Hall coefficient. In r²SCAN, PBEsol, HSE06 and r²SCAN with spin–orbit coupling the sheets are the program's coarser ones, since the run with the usual ones failed. The Hall tensors for assumed scattering in r²SCAN, PBEsol, HSE06 and r²SCAN with spin–orbit coupling, at 295 K, and any bands' parts of them, come instead from further runs, in which our own code summed the weak-field limit of Chambers's formula over the sheets' triangles, with no orbits. Those sheets were cut at the usual accuracy, though in PBEsol, HSE06 and r²SCAN with spin–orbit coupling without the program's optional refinement.", "definitions": "The Hall tensor R is that of E = (R B) × J, and is negative for electrons. Its mean is a third of its trace. The Hall density is 1/|eR|, from that mean, and counts the carriers only for a single round pocket. ρλ is the resistivity times an equal path, and its mean is that of the mean conductivity. The Hall mobility is the size of the mean R over the mean resistivity, so in an anisotropic metal it mixes directions. It's left out where the anisotropy is extreme, or puts it above the mobility for every choice of axes. The ballistic conductance is per area of the named plane. x lies along a, y in the plane of a and b, and z at right angles to both.", "tests": "Our tests, as shares of a Hall tensor's largest component (or of 0.5e-10 m³/C, if that is more), for assumed scattering: in the main method, finer meshes and sheets moved about 4,000 metals' tensors at 0 K by a median 0.3%, about one in 100 by over 10%, and the worst by 56%. Our own sum over the triangles stands in for the orbits where the usual sheets failed, where ρλ differs over tenfold between directions, or where the tensors at 0 and 295 K lie very far apart. In PBEsol, VASP with BoltzTraP2 repeated 131 cells of up to 8 atoms within a median 2.5% for equal paths and 5% for equal times, though a tenth were over about 20% off, and the worst 73%. The finer settings moved the mean transverse magnetoresistance at 100 T nm by a median 0.3% of itself and up to 20%, where it's over 0.001%. HSE06's k-mesh is twice as coarse as the others', and neither it nor the phonons' meshes were tested.", "lab_check": "Our Hall coefficients missed their lab check, which was fixed beforehand for equal paths. In 15 nonmagnetic compounds at room temperature, two of them silicides and none an aluminide, the main method's differed from the measured ones by a median 59%, with one sign wrong, and 5 of 14 elements' signs were wrong too. For equal times the compounds' differed by 57%, with no sign wrong. With the phonons' own scattering they differed by 39%, with no sign wrong, in the 14 that gave a value. Most of the measurements are of films or were read off figures, and three doubtful ones were left out. Other studies of three of our worst misses, which we looked for only afterwards, differ from those used by up to tenfold and lie nearer to ours, so these figures may overstate our errors up to twofold.", "series": ["Crystals in Pnma with 4 Cd, 4 Sr and 4 X in the primitive cell: Hall coefficients"], "doubts": ["Some of these results are doubtful; see the notes after them."], "with_the_phonons'_scattering": "Its phonons weren't calculated, so its stability is unchecked too.", "Hall_coefficient_at_295_K_for_assumed_scattering_1e-10_m3_C": {"r²SCAN": {"equal_mean_free_paths": {"field along a": 4.06, "field along b": -3.5, "field along c": 2.87, "mean": 1.14}, "equal_relaxation_times": {"field along a": 4.78, "field along b": -4.27, "field along c": 0.521, "mean": 0.344}}, "PBEsol": {"equal_mean_free_paths": {"field along a": 4.36, "field along b": -2.18, "field along c": 2.63, "mean": 1.6}, "equal_relaxation_times": {"field along a": 5.03, "field along b": -2.72, "field along c": 0.974, "mean": 1.09}}, "LAK": {"equal_mean_free_paths": {"field along a": 3.85, "field along b": -4.37, "field along c": 3.48, "mean": 0.987}, "equal_relaxation_times": {"field along a": 4.41, "field along b": -4.48, "field along c": 0.717, "mean": 0.216}}, "HSE06": {"equal_mean_free_paths": {"field along a": 4.04, "field along b": -2.92, "field along c": 3.05, "mean": 1.39}, "equal_relaxation_times": {"field along a": 5.02, "field along b": -2.82, "field along c": 0.626, "mean": 0.943}}, "r²SCAN with spin–orbit coupling": {"equal_mean_free_paths": {"field along a": 4.05, "field along b": -2.94, "field along c": 3.46, "mean": 1.52}, "equal_relaxation_times": {"field along a": 6.58, "field along b": -4.38, "field along c": 1.8, "mean": 1.33}}}, "its_mean_for_equal_paths": {"sign": "All 5 methods with a value have it positive, though they share that assumption.", "range_across_methods_1e-10_m3_C": 0.613, "as_percent_of_their_mean_size": 46.0}, "from_that_mean": {"r²SCAN": {"sign": "as of holes", "Hall_density_1e22_per_cm3": 5.46, "Hall_density_per_atom": 1.42, "Hall_mobility_for_each_nm_of_path_cm2_V_s": 0.61}, "PBEsol": {"sign": "as of holes", "Hall_density_1e22_per_cm3": 3.89, "Hall_density_per_atom": 1.02, "Hall_mobility_for_each_nm_of_path_cm2_V_s": 0.878}, "LAK": {"sign": "as of holes", "Hall_density_1e22_per_cm3": 6.32, "Hall_density_per_atom": 1.65, "Hall_mobility_for_each_nm_of_path_cm2_V_s": 0.519}, "HSE06": {"sign": "as of holes", "Hall_density_1e22_per_cm3": 4.49, "Hall_density_per_atom": 1.17, "Hall_mobility_for_each_nm_of_path_cm2_V_s": 0.752}, "r²SCAN with spin–orbit coupling": {"sign": "as of holes", "Hall_density_1e22_per_cm3": 4.1, "Hall_density_per_atom": 1.07, "Hall_mobility_for_each_nm_of_path_cm2_V_s": 0.742}}, "by_band_in_r²SCAN_for_equal_paths": {"about": "The bands near the Fermi level, upwards in energy, but for those with next to no part. Two that a screw axis sticks together on a face of the zone count as one.", "bands": [{"percent_of_the_conductivity": 7.7, "part_of_the_mean_Hall_coefficient_1e-10_m3_C": 1.62}, {"percent_of_the_conductivity": 47.2, "part_of_the_mean_Hall_coefficient_1e-10_m3_C": 0.902}, {"percent_of_the_conductivity": 45.1, "part_of_the_mean_Hall_coefficient_1e-10_m3_C": -1.38}]}, "magnetoresistance": {"about": "The rise of the resistivity in a field, in % and to no finer than 0.001, for equal paths. It depends only on the field times the path. A mean is over fields and currents along x, y and z. These values have no lab check.", "transverse_mean": {"r²SCAN": {"100 T nm": 2.7, "1000 T nm": 56.0}, "PBEsol": {"100 T nm": 2.9, "1000 T nm": 59.0}, "LAK": {"100 T nm": 2.6, "1000 T nm": 53.0}, "HSE06": {"100 T nm": 2.8, "1000 T nm": 56.0}, "r²SCAN with spin–orbit coupling": {"100 T nm": 2.5, "1000 T nm": 57.0}}, "longitudinal_mean": {"r²SCAN": {"100 T nm": 1.4, "1000 T nm": 21.0}, "PBEsol": {"100 T nm": 1.5, "1000 T nm": 22.0}, "LAK": {"100 T nm": 1.2, "1000 T nm": 20.0}, "HSE06": {"100 T nm": 1.4, "1000 T nm": 21.0}, "r²SCAN with spin–orbit coupling": {"100 T nm": 0.85, "1000 T nm": 17.0}}, "in_r²SCAN_at_100_T_nm": {"field along x": {"current along x": 1.4, "current along y": 1.7, "current along z": 3.9}, "field along y": {"current along x": 2.5, "current along y": 0.8, "current along z": 2.3}, "field along z": {"current along x": 3.6, "current along y": 2.5, "current along z": 2.0}}}, "Fermi_surface": {"r²SCAN": {"rho_lambda_1e-16_ohm_m2": {"along a": 21.6, "along b": 14.7, "along c": 21.9, "mean": 18.8}, "mean_speed_1e5_m_s": 6.17, "ballistic_conductance_1e15_S_m2": {"(001)": 0.359, "(100)": 0.349, "(010)": 0.438, "(110)": 0.451, "(101)": 0.354, "(011)": 0.438, "(111)": 0.439}}, "PBEsol": {"rho_lambda_1e-16_ohm_m2": {"along a": 21.0, "along b": 14.5, "along c": 21.0, "mean": 18.2}, "mean_speed_1e5_m_s": 5.97, "ballistic_conductance_1e15_S_m2": {"(001)": 0.374, "(100)": 0.359, "(010)": 0.447, "(110)": 0.46, "(101)": 0.365, "(011)": 0.446, "(111)": 0.449}}, "LAK": {"rho_lambda_1e-16_ohm_m2": {"along a": 22.0, "along b": 14.8, "along c": 22.4, "mean": 19.0}, "mean_speed_1e5_m_s": 6.21, "ballistic_conductance_1e15_S_m2": {"(001)": 0.351, "(100)": 0.343, "(010)": 0.433, "(110)": 0.446, "(101)": 0.348, "(011)": 0.433, "(111)": 0.434}}, "HSE06": {"rho_lambda_1e-16_ohm_m2": {"along a": 20.9, "along b": 14.6, "along c": 21.8, "mean": 18.5}, "mean_speed_1e5_m_s": 7.1, "ballistic_conductance_1e15_S_m2": {"(001)": 0.363, "(100)": 0.358, "(010)": 0.441, "(110)": 0.457, "(101)": 0.362, "(011)": 0.442, "(111)": 0.445}}, "r²SCAN with spin–orbit coupling": {"rho_lambda_1e-16_ohm_m2": {"along a": 23.4, "along b": 15.3, "along c": 26.1, "mean": 20.5}, "mean_speed_1e5_m_s": 5.68, "ballistic_conductance_1e15_S_m2": {"(001)": 0.309, "(100)": 0.316, "(010)": 0.415, "(110)": 0.422, "(101)": 0.322, "(011)": 0.408, "(111)": 0.408}}}, "at_0_K": {"Hall_coefficient_1e-10_m3_C": {"r²SCAN": {"equal_mean_free_paths": {"field along a": 3.82, "field along b": -4.38, "field along c": 2.11, "mean": 0.517}, "equal_relaxation_times": {"field along a": 4.53, "field along b": -4.69, "field along c": -0.158, "mean": -0.103}}}, "largest_change_of_a_component_with_finer_meshes_and_sheets_in_r²SCAN": {"equal_mean_free_paths": {"1e-10_m3_C": 0.006, "percent_of_the_largest_component": 0.1}, "equal_relaxation_times": {"1e-10_m3_C": 0.007, "percent_of_the_largest_component": 0.2}}}, "copper_calculated_likewise": {"Hall_coefficient_at_295_K_1e-10_m3_C": {"with_the_phonons'_scattering": {"r²SCAN": -0.399, "PBEsol": -0.389, "RPBE": -0.477}, "equal_mean_free_paths": {"r²SCAN": -0.357, "PBEsol": -0.358, "LAK": -0.35, "HSE06": -0.375}, "equal_relaxation_times": {"r²SCAN": -0.452, "PBEsol": -0.453, "LAK": -0.444, "HSE06": -0.472}}, "transverse_magnetoresistance_at_100_T_nm_percent": {"r²SCAN": 0.027, "PBEsol": 0.027, "LAK": 0.027, "HSE06": 0.028}}, "structure_in_r²SCAN": {"conventional_cell": {"lengths_A": [7.6983, 4.5659, 8.9047], "angles_deg": [90.0, 90.0, 90.0]}, "primitive_vectors_A": [[7.6983, 0.0, 0.0], [0.0, 4.5659, 0.0], [0.0, 0.0, 8.9047]], "fractional_sites": [["Sr", 0.036, 0.25, 0.1842], ["Sr", 0.464, 0.75, 0.6842], ["Sr", 0.964, 0.75, 0.8158], ["Sr", 0.536, 0.25, 0.3158], ["Au", 0.2644, 0.25, 0.8774], ["Au", 0.2356, 0.75, 0.3774], ["Au", 0.7356, 0.75, 0.1226], ["Au", 0.7644, 0.25, 0.6226], ["Cd", 0.1451, 0.25, 0.5625], ["Cd", 0.3549, 0.75, 0.0625], ["Cd", 0.8549, 0.75, 0.4375], ["Cd", 0.6451, 0.25, 0.9375]]}, "notes_on_the_results": {"doubts": ["In HSE06 the program warned of a possible lower state, with a gap or unpaired spins, though true metals can get that warning too. None was searched for."]}, "run_times": ["r²SCAN relaxation of the crystal, with a search for lower electronic states, in our DFT code (12 atoms): 178 s on 32 vCPUs (AMD EPYC).", "r²SCAN Fermi sheets at 295 K, with their orbits in a magnetic field, in our DFT code, in which at least one calculation stopped for want of memory: 445 s on 16 vCPUs (Intel Xeon).", "r²SCAN Fermi sheets at 295 K, with their orbits in a magnetic field, in our DFT code (12 atoms): 57 s on 16 vCPUs (AMD EPYC).", "r²SCAN Fermi sheets at 0 K, with their orbits in a magnetic field, in our DFT code, 2 runs (12 atoms): 73 to 118 s each on 16 vCPUs (AMD EPYC, Intel Xeon).", "PBEsol Fermi sheets at 295 K, with their orbits in a magnetic field, in our DFT code, in which at least one calculation stopped for want of memory: 159 s on 16 vCPUs (Intel Xeon).", "PBEsol Fermi sheets at 295 K, with their orbits in a magnetic field, in our DFT code (12 atoms): 227 s on 16 vCPUs (Intel Xeon).", "LAK Fermi sheets at 295 K, with their orbits in a magnetic field, in our DFT code (12 atoms): 233 s on 16 vCPUs (AMD EPYC).", "HSE06 Fermi sheets at 295 K, with their orbits in a magnetic field, in our DFT code, in which at least one calculation stopped for want of memory: 283 s on 16 vCPUs (Intel Xeon).", "HSE06 Fermi sheets at 295 K, with their orbits in a magnetic field, in our DFT code (12 atoms): 62 s on 16 vCPUs (AMD EPYC).", "r²SCAN with spin–orbit coupling Fermi sheets at 295 K, with their orbits in a magnetic field, in our DFT code, in which at least one calculation stopped for want of memory: 520 s on 16 vCPUs (Intel Xeon).", "r²SCAN with spin–orbit coupling Fermi sheets at 295 K, with their orbits in a magnetic field, in our DFT code (12 atoms): 335 s on 16 vCPUs (Intel Xeon).", "r²SCAN Fermi sheets at 295 K, for the sum over their triangles, in our DFT code (12 atoms): 336 s on 16 vCPUs (AMD EPYC).", "PBEsol Fermi sheets at 295 K, for the sum over their triangles, in our DFT code (12 atoms): 62 s on 16 vCPUs (AMD EPYC).", "HSE06 Fermi sheets at 295 K, for the sum over their triangles, in our DFT code (12 atoms): 280 s on 16 vCPUs (Intel Xeon).", "r²SCAN with spin–orbit coupling Fermi sheets at 295 K, for the sum over their triangles, in our DFT code (12 atoms): 338 s on 16 vCPUs (AMD EPYC)."]}